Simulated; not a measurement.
{"formula": "Y2Mg2Cu", "space_group": "Ibam", "property": "electric field gradients and quadrupole couplings", "method": {"name": "r²SCAN", "program": "dft", "known_error": "In our tests on 74 crystals, 83 quadrupole couplings of various elements lay typically 10% from the measured ones, and within 25% four times in five, though small ones can be far off."}, "notes": ["The gradients are for atoms at rest. Vzz is the tensor's principal value of largest size. A coupling is the size of eQVzz/h, for the isotope's tabulated quadrupole moment Q (Stone, IAEA, INDC(NDS)-0833, 2021)."], "caution": "Some of these results are doubtful; see the notes after them.", "values": {"sites": {"Y": {"Vzz_1e21_V_per_m2": -4.15, "asymmetry": 0.44}, "Mg": {"Vzz_1e21_V_per_m2": 0.68, "asymmetry": 0.47, "isotope": "25Mg", "quadrupole_coupling_size_MHz": 3.29, "highest_NQR_line_MHz": 0.948}, "Cu": {"Vzz_1e21_V_per_m2": 2.75, "asymmetry": 0.31, "Vzz_axis": "along b", "isotope": "63Cu", "quadrupole_coupling_size_MHz": 14.6, "highest_NQR_line_MHz": 7.43}}}, "structure": {"cell": {"a": 6.431, "b": 13.638, "c": 5.513}, "sites": [["Y", "8j", 0.1738, 0.1734, 0], ["Mg", "8j", 0.1642, 0.423, 0], ["Cu", "4a", 0, 0, 0.25]], "relaxed_in": "r²SCAN", "starting_structure": "a calculated one from the Alexandria database"}, "ground_state": {"method": "r²SCAN", "program": "dft", "energy_above_hull_meV_per_atom": 78, "magnetic_order": "none"}, "notes_on_the_results": {"notes": ["By Löwdin's projections, Cu's d orbitals hold 9.78 electrons, and dxy + dx²−y² − (dxz + dyz)/2 − dz² is +0.03, with z along the axis of Vzz. These counts move charge from anions to cations, so they compare only between sites with like neighbours, and to about 0.03 electron. A positive imbalance makes Vzz more positive, but uneven p orbitals, which aren't counted, often outweigh it.", "At Y and Mg, a coarser mesh of k-points may change the gradient by up to a quarter, or by 0.04 × 10²¹ V/m² where it is small."]}, "run_times": {"this_property": ["r²SCAN single point with electric field gradients, 2 runs (10 atoms): 17 s (800 k-points) and 26 s (2,000 k-points) on 16 vCPUs (AMD EPYC).", "r²SCAN single point (10 atoms, 432 k-points): 35 s on 4 vCPUs (AMD EPYC).", "Together these used 14 vCPU-minutes."]}}